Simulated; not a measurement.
{"fragment": "Sc(cyclo[CCHCHCHCH])Cp2", "formula": "ScC15H14", "abbreviations": {"Cp": "cyclopentadienyl, C5H5"}, "face": "ScSi(010)", "about": "Part of a network of reactions for the thermal atomic layer deposition of ScSi on itself. The slab was cut from the crystal at rev-vdW-DF2's lattice (a = 3.975, b = 9.870, c = 3.658 Å), and is 7.6 Å thick, with its lowest 50% of atoms held and Sc and Si outermost. In rev-vdW-DF2 it had the lowest surface energy of 26 endings of 9 low-index faces that aren't polar, each in its smallest cell, at chemical potentials midway between those of the film's equilibria with its two neighbouring solids. In rev-vdW-DF2's tests of this slab with Cl, CO and an adatom, a finer k-mesh than the energies' moved an energy of adsorption by up to 0.01 eV (0.6%), a wider cell (where the site was the same) by 0.007 eV (0.3%), and more held layers by 0.02 eV (1.1%), where the percentages are of those energies' mean size. Its low work function can bring the program's warning of density in the vacuum, but 7.5 Å more vacuum moved the energies of HN(CH₃)₂, CH₃ and Br by at most 0.001 eV (0.1% of their binding).", "method": "Plane-wave PAW DFT. rev-vdW-DF2 made the structures and vibrations, from starts that learned potentials proposed, and r²SCAN+rVV10, optB88-vdW and RPBE are single points on those structures. optB88-vdW is close kin to rev-vdW-DF2, so their agreement shows little, and RPBE has no dispersion, so it binds large fragments too weakly. A star marks what is adsorbed. Each fragment is alone in its cell on a clean face, where a film that grows is crowded and rough. Energies are electronic, with no zero-point energy unless they say so. The slab is Sc44Si44, with its lowest 44 atoms held, in a cell of 1.60 nm² by 27.5 Å, with a dipole correction. Its k-mesh is 2×2 shifted for structures and 2×2 shifted for energies, which are extrapolated from a Gaussian smearing of 0.2 eV. Each energy had a search for lower electronic states. rev-vdW-DF2's also tested for a magnet, and the other methods have spin only where it found one. Free molecules and solids were relaxed in rev-vdW-DF2 too, in cells and meshes of their own, and each method has one cutoff for them and the slab. Atoms count as bonded within 1.22 times the sum of their covalent radii plus 0.1 Å, and hollows of different stacking aren't told apart. Wavenumbers are with the slab held still, so by the reduced mass the stretch of a bond to one of its atoms is too low, by up to about half where that atom is much the lighter.", "search": "The learned potential PET-MAD relaxed 112 starts, which were made by docking it at random sites. It then tried 96 changes to the lowest. Another learned potential relaxed 144 more starts. DFT relaxed 4 of the proposed structures.", "known_errors": ["Against 9 binding energies of H, O and small molecules on Ru, Rh and Ir, derived from measurements, the mean absolute error was 0.33 eV (29% of the mean size) in rev-vdW-DF2, 0.49 (43%) in r²SCAN+rVV10, 0.33 (29%) in optB88-vdW and 0.29 (25%) in RPBE. In rev-vdW-DF2, all of them were too strong. RPBE's error is mostly that of NH₃ and two alkanes, which it binds too weakly or not at all. In rev-vdW-DF2, 7 differences between them of over 0.2 eV (0.61 on average) were 25% off, and 100% had the right sign. So rev-vdW-DF2 missed our pass mark (0.2 eV and 25%, with differences under 50% off and 85% right in sign). Trends between faces are barely tested. No measured case had a halogen, a precursor or a large ligand, or was on Mo or a compound.", "In all 26 whole reactions that were checked against tabulated enthalpies (of metal halides, carbonyls and RuO₄), all four methods put the way from the gaseous precursor to the film too far uphill, by a mean 1.6 to 1.9 eV a molecule (47% to 57% of the mean size). Their spread doesn't show this error, and how it's shared among the steps is unknown.", "A random 75 early fragments were searched again, about three times as hard and from another seed. In rev-vdW-DF2 that found a state over 0.1 eV lower (3% of a mean formation energy) in 6 of them, by at most 0.8 eV. The larger ones among them had had about 50 to 65 starts on PET-MAD, where later ones have 112."], "first_starts_that_became_something_else_on_PET-MAD": {"Sc([CH]1[CH][CH][C]([CH]2[CH][CH][CH][CH]2)[CH]1)(Cp)*": 15, "Sc(cyclo[CCHCHCHCH])(Cp)* + (Cp)*": 5, "Sc([CH]1[CH][CH][CH]([CH]2[CH][CH][CH][CH]2)[CH]1)(cyclo[CCHCHCHCH])*": 1}, "formation_energy_eV": {"reaction": "Sc(solid) + 15 CH4(g) → Sc(cyclo[CCHCHCHCH])Cp2* + 23 H2(g)", "rev-vdW-DF2": 12.31, "r²SCAN+rVV10": 14.27, "optB88-vdW": 11.99, "RPBE": 16.93, "range": "4.94 eV, 36% of their mean size (2.28 eV without RPBE)", "signs": "agree"}, "in_rev-vdW-DF2": {"bonded": "Sc to 4 Sc and 1 Si; C to 1 Sc (×6); H to 1 Sc (×2); C to 2 Sc", "bonds_to_the_slab_Å": {"Sc1–Si(s)": [2.9], "Sc1–Sc(s)": [3.48, 3.5, 3.66, 3.67], "C6–Sc(s)": [2.61], "H7–Sc(s)": [2.15], "C14–Sc(s)": [2.62], "H15–Sc(s)": [2.15], "C22–Sc(s)": [2.78, 2.79], "C23–Sc(s)": [2.59], "C25–Sc(s)": [2.66], "C27–Sc(s)": [2.68], "C29–Sc(s)": [2.61]}, "own_bonds_Å": {"Sc1–C2": 2.58, "Sc1–C4": 2.62, "C2–C4": 1.41, "Sc1–C6": 2.61, "C4–C6": 1.42, "Sc1–C8": 2.55, "C6–C8": 1.43, "Sc1–C10": 2.53, "C2–C10": 1.41, "C8–C10": 1.42, "Sc1–C12": 2.54, "Sc1–C14": 2.59, "C12–C14": 1.44, "Sc1–C16": 2.61, "C14–C16": 1.42, "Sc1–C18": 2.59, "C16–C18": 1.41, "Sc1–C20": 2.54, "C12–C20": 1.42, "C18–C20": 1.41, "Sc1–C22": 2.35, "C22–C23": 1.45, "C23–C25": 1.43, "C25–C27": 1.42, "C22–C29": 1.45, "C27–C29": 1.42}, "bader_charge_e": -1.34, "bader_charges_e": {"Sc1": 1.57, "C2": -0.11, "C4": -0.13, "C6": -0.28, "C8": -0.21, "C10": -0.12, "C12": -0.22, "C14": -0.28, "C16": -0.13, "C18": -0.11, "C20": -0.12, "C22": -0.54, "C23": -0.21, "C25": -0.19, "C27": -0.18, "C29": -0.21}, "work_function_eV": {"clean": 2.94, "with_it": 3.02}, "d_band_centre_of_the_bonded_atoms_when_clean_eV": 1.38, "largest_move_of_a_slab_atom_Å": 0.26, "wavenumbers_cm-1": "54 57 68 84 97 119 136 141 161 180 182 200 208 218 231 236 253 255 285 294 304 558 580 586 591 593 603 684 706 724 759 767 776 781 786 800 802 811 817 822 830 853 863 882 913 920 924 968 972 982 999 1017 1022 1029 1048 1059 1060 1061 1085 1101 1121 1123 1208 1211 1253 1318 1334 1338 1351 1364 1367 1390 1409 1414 1417 1419 2831 2837 2973 2993 3000 3007 3021 3026 3124 3127 3143 3147 3158 3172", "poses_and_their_eV_above_it_on_the_structures_mesh": [["Sc to 4 Sc and 1 Si; C to 1 Sc (×6); H to 1 Sc (×2); C to 2 Sc", 0.0], ["Sc to 2 Sc and 1 Si; C to 1 Sc (×9); H to 1 Sc; C to 2 Sc", 0.02], ["Sc to 4 Sc and 1 Si; C to 1 Sc (×11); H to 1 Sc", 0.11], ["Sc to 2 Sc and 1 Si; C to 1 Sc (×8); H to 1 Sc (×3); C to 2 Sc", 0.37]], "structure_Å": "Sc1 0.00 0.00 2.50; C2 -1.32 0.85 4.55; H3 -1.13 0.43 5.53; C4 -2.32 0.41 3.65; H5 -3.02 -0.41 3.80; C6 -2.28 1.26 2.51; H7 -3.17 1.49 1.89; C8 -1.24 2.22 2.72; H9 -1.11 3.13 2.12; C10 -0.64 1.95 3.98; H11 0.19 2.49 4.43; C12 1.75 -1.83 2.67; H13 2.64 -2.01 2.04; C14 0.51 -2.54 2.51; H15 0.42 -3.46 1.90; C16 -0.26 -2.31 3.68; H17 -1.25 -2.72 3.88; C18 0.50 -1.49 4.55; H19 0.21 -1.17 5.54; C20 1.73 -1.19 3.93; H21 2.52 -0.56 4.34; C22 1.87 1.38 2.20; C23 1.93 2.83 2.25; H24 1.08 3.50 2.45; C25 3.27 3.29 2.37; H26 3.59 4.30 2.65; C27 4.11 2.15 2.37; H28 5.18 2.16 2.64; C29 3.27 1.01 2.25; H30 3.66 0.00 2.43; Si(s) -0.08 -0.04 -0.39; Sc(s) -2.70 0.50 0.05; Sc(s) -0.38 -2.69 0.05; Sc(s) 0.39 2.59 0.18; Sc(s) 2.57 -0.42 0.18; Sc(s) 3.23 4.67 0.10; Sc(s) 5.44 1.62 0.10"}, "notes_on_the_results": {"doubts": ["It has a ring that lies on the slab, and holds its Sc by only one carbon, so it's well on the way to splitting."]}, "run_times": ["a search for a fragment's poses with the learned potential PET-MAD (118 atoms): 1,859 s on 16 vCPUs (Intel Xeon).", "relaxations with a learned potential, and not DFT (118 atoms): 59 s on one shared H100.", "rev-vdW-DF2 relaxation of a slab, 5 runs (88 to 118 atoms): 95 to 812 s each on 16 vCPUs (Intel Xeon).", "rev-vdW-DF2 single point on a slab, with a search for lower electronic states, 4 runs (88 to 118 atoms): 34 to 557 s each on 16 vCPUs (AMD EPYC, Intel Xeon).", "r²SCAN+rVV10 single point on a slab, with a search for lower electronic states, 2 runs (88 to 118 atoms): 173 to 182 s each on 16 vCPUs (AMD EPYC, Intel Xeon).", "optB88-vdW single point on a slab, with a search for lower electronic states, 2 runs (88 to 118 atoms): 49 to 55 s each on 16 vCPUs (AMD EPYC).", "RPBE single point on a slab, with a search for lower electronic states, 2 runs (88 to 118 atoms): 47 to 48 s each on 16 vCPUs (AMD EPYC, Intel Xeon).", "rev-vdW-DF2 force constants of an adsorbate by finite differences in the DFT code, 5 runs (118 atoms): 851 to 1,583 s each on 16 vCPUs (AMD EPYC, Intel Xeon)."]}